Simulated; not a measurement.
{"formula": "Mg4RuIrSi2", "space_group": "P-6m2", "property": "plasma frequency and Fermi velocity", "method": {"name": "r²SCAN", "program": "The DFT code and BoltzTraP2 26.3.1", "known_error": "In our tests on 28 metals, its plasma frequencies missed the measured ones by 13% in the median and were mostly too high, most of all in the magnets Fe and FeSn, at 1.7 and 2.6 times the measured."}, "notes": ["BoltzTraP2 interpolated the bands from 312 irreducible k-points. The sums over the Fermi surface are at 300 K, without spin–orbit coupling. The plasma frequency is Drude's, unscreened. All electrons are taken to have one mean free path λ, which isn't calculated. Correlations that make electrons heavier are left out."], "values": {"plasma_frequency_eV": 5.28, "rms_fermi_velocity_1e5_m_per_s": 6.45, "resistivity_times_mean_free_path_1e-16_ohm_m2": 13.7, "lowest_plasma_frequency_eV": 1.83, "highest_plasma_frequency_eV": 6.34, "resistivity_times_mean_free_path_along_best_axis_1e-16_ohm_m2": 10.2, "resistivity_times_mean_free_path_along_worst_axis_1e-16_ohm_m2": 45.1}, "structure": {"cell": {"a": 4.144, "c": 9.018}, "sites": [["Mg", "2g", 0, 0, 0.3343], ["Mg", "2h", "1/3", "2/3", 0.1665], ["Ru", "1a", 0, 0, 0], ["Ir", "1d", "1/3", "2/3", 0.5], ["Si", "1e", "2/3", "1/3", 0], ["Si", "1f", "2/3", "1/3", 0.5]], "relaxed_in": "r²SCAN", "starting_structure": "a calculated one from the Open Quantum Materials Database"}, "ground_state": {"method": "r²SCAN", "program": "dft", "energy_above_hull_meV_per_atom": 24, "magnetic_order": "none"}, "notes_on_the_results": {"notes": ["The plasma frequency is 6.34 eV in the ab plane and 1.83 along c, with a root mean square of 5.28. On their own k-mesh, these sums have 0.43 states per eV and atom at the Fermi level.", "The resistivity times λ is 10.2 × 10⁻¹⁶ Ω m² in the ab plane and 45.1 along c, with a harmonic mean of 13.7."]}, "run_times": {"this_property": ["r²SCAN single point with band energies, 2 runs (8 atoms, 500 k-points): 16 s (bands at 48 k-points) and 23 s (bands at 150 k-points) on 4 vCPUs (AMD EPYC).", "r²SCAN single point with band energies, 3 runs (8 atoms, 500 k-points): from 9 s (bands at 312 k-points) to 13 s (bands at 320 k-points) on 16 vCPUs (AMD EPYC), summing to 33 s.", "BoltzTraP2, band interpolation and Boltzmann transport, 3 runs (8 atoms, 4 bands): from 6 s (48 irreducible k-points) to 10 s (312 irreducible k-points) on 4 vCPUs (AMD EPYC), summing to 22 s.", "Together these used 13 vCPU-minutes."]}}